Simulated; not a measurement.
{"formula": "Ag2HgI4", "space_group": "P-42m", "property": "point defect", "of": {"defect": "I vacancy"}, "method": {"name": "DD-RSH-CAM supercell at one k-point, with the atoms held where r²SCAN+rVV10 left them after a search in PBEsol, and corrected for its size", "program": "VASP 6.6.1, with our DFT code for the band gap and the permittivities, and pydefect 0.10.1 for the correction", "known_error": "Seven anion vacancies' levels were 0.2 eV from measured ones on average."}, "notes": ["Charges from +1 to −1 were calculated, in a supercell of 56 atoms whose images lie 12.7 Å apart. There, at one mean-value k-point, away from Γ, VASP relaxed seven defect structures with PBEsol, and then, with r²SCAN+rVV10, the best at each charge that the defect held. A relaxation stops, often at its first step in the second functional, once it is predicted to gain under 4 meV more in the first or 8 meV in the second, and that gain is counted. One that runs out of steps may have up to 50 meV left. The size correction (after Kumagai and Oba) uses a static permittivity of 8.7 to 9.2 by axis.", "Only the nearest neighbours are listed, so longer bonds may be left out.", "The remaining notes are on the crystal's structure and ground state.", "r²SCAN+rVV10 puts Cu's and Ag's filled d levels too high, so such a compound's gap is typically 1 to 2 eV too narrow, and can close.", "With spin–orbit coupling a gap in r²SCAN+rVV10 is usually too narrow, so it needn't be nearer the real one than the gap without."], "caution": "Some of these results are doubtful; see the notes after them.", "structure": {"cell": {"a": 6.369, "c": 6.322}, "sites": [["Ag", "2e", 0.5, 0, 0], ["Hg", "1b", 0.5, 0.5, 0.5], ["I", "4n", 0.2319, 0.2319, 0.2668]], "relaxed_in": "r²SCAN+rVV10", "starting_structure": "a calculated one from the Materials Project"}, "values": {"host_band_gap_eV": 2.85, "stable_charges": [1, -1], "transition_levels": [{"charges": "+1/-1", "above_valence_band_eV": 1.7, "below_conduction_band_eV": 1.15}]}, "ground_state": {"method": "r²SCAN+rVV10", "program": "our DFT code", "energy_above_hull_meV_per_atom": 9, "magnetic_order": "none"}, "notes_on_the_results": {"notes": ["VASP then ran DD-RSH-CAM on three of the defect's structures and on the perfect cell, with the atoms held. Those are the states that were stable in r²SCAN or might become so, and the hybrid hasn't tested any other charge. The valence-band top is the perfect cell's highest level, moved by r²SCAN's step from its k-point to the true top, and the gap of 2.9 eV is DD-RSH-CAM's by our DFT code. These values leave out spin–orbit coupling, which narrows the ground state's gap by 0.22 eV. DD-RSH-CAM's share of exact exchange falls from 100% at short range to 19% at long range, which is the inverse of the crystal's electronic permittivity, and is half way between at 0.4 Å.", "As the Fermi level rises through the gap, the defect's charge goes from +1 to −1. (+1/−1) lies 1.70 eV above the valence-band top and 1.15 eV below the conduction-band bottom. It takes more than one electron at once (negative U), and there the charge 0 lies 0.78 eV higher.", "Counting from the valence-band top, the study from r²SCAN+rVV10's energies, in HSE06's gap of 2.0 eV, has (+1/−1) at 0.96 eV. That puts (+1/−1) 1.07 eV below HSE06's conduction-band bottom.", "At a charge of +1, one Hg atom nearby moves 1.0 Å away from the site, and then has 3 I at 2.72 to 2.78 Å. At a charge of −1, one Hg atom nearby moves 1.3 Å towards the site, and then has 2 Ag at 2.75 Å and 3 I at 3.18 to 3.25 Å.", "Another form of this crystal is 4 meV per atom lower, so this one may be unstable to a distortion that this supercell can't hold."]}, "run_times": {"this_property": ["Our DFT code, r²SCAN DFPT permittivity and Born charges with their ground state (7 atoms, 5×5×5 k-mesh, further k-points of its own for the field's response): 89 s on 4 vCPUs (Intel Xeon 6975P-C).", "Our DFT code, RPA@r²SCAN dielectric matrix at one q-point with its ground state (7 atoms, 2 k-points, 1,070 empty bands, 150 eV screening cutoff): 22 s on 16 vCPUs (Intel Xeon).", "Our DFT code, DD-RSH-CAM single point (7 atoms, 54 k-points): 48 s on 16 vCPUs (AMD EPYC).", "Our DFT code, DD-RSH-CAM's screened stand-in single point with band energies (7 atoms, 54 k-points, bands at 2 k-points): 1.7 min on 16 vCPUs (Intel Xeon).", "Our DFT code, r²SCAN single point, 2 runs (7 atoms): 8 s (36 k-points) and 16 s (150 k-points) on 4 vCPUs (AMD EPYC).", "Our DFT code, r²SCAN single point with band energies, 2 runs (7 atoms, 36 k-points): 8 s (bands at 3 k-points) and 19 s (bands at 46 k-points) on 4 vCPUs (AMD EPYC).", "Our DFT code, HSE06 single point with band energies (7 atoms, 54 k-points, bands at 2 k-points): 78 s on 16 vCPUs (Intel Xeon).", "Our DFT code, r²SCAN single point with band energies (7 atoms, 5×5×5 k-mesh, bands at 4 k-points): 14 s on 4 vCPUs (Intel Xeon).", "Our DFT code, r²SCAN DFPT Γ-point phonons, permittivity and Born charges with their ground state (7 atoms, 5×5×5 k-mesh, further k-points of its own for the field's response): 60 s on 16 vCPUs (Intel Xeon).", "pydefect, finite-size charge corrections, 8 runs: 1 to 4 s each on 4 vCPUs, summing to 15 s.", "Its runs, timed or not, include those on the perfect crystal, and the semilocal search for the defect's structures."]}}